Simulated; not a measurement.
{"formula": "NaTl2SbS4", "space_group": "Pmn2_1", "property": "orbital make-up of the electronic states", "method": {"name": "r²SCAN+rVV10, with Löwdin's projections of the states", "program": "our DFT code", "known_error": "In our tests on 61 crystals, our DFT code and VASP agreed within 0.05 eV on a centre and 1 point on a share nine times in ten, but another choice of orbitals often changes a share by 10 to 60% of itself, and typically moves a centre by 0.1 eV, or by 0.3 for an early metal's d and 0.7 for a metal's p."}, "notes": ["Our DFT code projects the states on free atoms' orbitals, made orthogonal by Löwdin's method, and our own script averages over energy, so counts and shares are approximate.", "A shell's centre is the mean energy of the middle 80% of its filled states, over all its element's atoms, and its marks are the means around their 10% and 90% points. Its count includes its share of the bonds, so a formally empty shell has one too.", "Energies are from the valence-band top, and states are counted down to −17 eV. A shell may have gaps between its marks, so its centre is a mean and needn't be a level. Weight in a distant band can pull a mark far out, and the centre too.", "The shares of the highest filled and the lowest empty state are means over any states that are degenerate with them. Those within 0.3 eV can differ, since a flatter band nearby can outweigh that state.", "The rest of the states lies in shells that aren't named, such as most elements' outer s, or in no orbital, as between the atoms. Most metals' empty p shells aren't projected on, so their neighbours' counts and shares take in part of that weight.", "These states are calculated without spin–orbit coupling, which would split Sb 5p and Tl 6p.", "The remaining notes are on the crystal's structure and ground state.", "The gap in r²SCAN+rVV10 is typically 20 to 30% too narrow, by our tests."], "structure": {"cell": {"a": 8.314, "b": 9.365, "c": 6.167}, "sites": [["Na", "2a", 0, 0.1016, 0], ["Tl", "4b", 0.2044, 0.349, 0.4841], ["Sb", "2a", 0, 0.8248, 0.5693], ["S", "2a", 0, 0.066, 0.4767], ["S", "2a", 0, 0.8103, 0.953], ["S", "4b", 0.2358, 0.7044, 0.4664]], "relaxed_in": "r²SCAN+rVV10", "starting_structure": "a calculated one from the Alexandria database"}, "values": {"filled_shells": {"Tl 6s": {"electrons_per_atom": 1.8, "centre_eV": -4.07, "lower_mark_eV": -5.9, "upper_mark_eV": -0.4}, "Tl 6p": {"electrons_per_atom": 1.0, "centre_eV": null, "lower_mark_eV": null, "upper_mark_eV": -1.0}, "Sb 5s": {"electrons_per_atom": 1.3, "centre_eV": -10.76, "lower_mark_eV": -14.1, "upper_mark_eV": -7.6}, "Sb 5p": {"electrons_per_atom": 2.5, "centre_eV": null, "lower_mark_eV": null, "upper_mark_eV": -3.2}, "S 3p": {"electrons_per_atom": 4.7, "centre_eV": -2.05, "lower_mark_eV": -5.0, "upper_mark_eV": -0.7}}, "shares_within_0.3_eV_of_the_valence_band_top_percent": {"S 3p": 67, "Tl 6s": 27, "Tl 6p": 3, "Sb 5p": 1, "the rest": 3}, "shares_within_0.3_eV_of_the_conduction_band_bottom_percent": {"S 3p": 40, "Tl 6p": 26, "Sb 5s": 19, "Sb 5p": 3, "Tl 6s": 2, "the rest": 10}, "shares_of_the_highest_filled_state_percent": {"S 3p": 64, "Tl 6s": 29, "Tl 6p": 3, "Sb 5p": 1, "the rest": 2}, "shares_of_the_lowest_empty_state_percent": {"S 3p": 38, "Tl 6p": 26, "Sb 5s": 18, "Tl 6s": 5, "Sb 5p": 5, "the rest": 7}}, "ground_state": {"method": "r²SCAN+rVV10", "program": "our DFT code", "energy_above_hull_meV_per_atom": 64, "magnetic_order": "none"}, "notes_on_the_results": {"notes": ["Part of Tl 6p lies far down, among the s bands, which pull its lower mark down to −12.6 eV, and can pull its centre too, which comes out at −3.83 eV, so neither is given as a value.", "Part of Sb 5p lies far down, among the s bands, which pull its lower mark down to −12.4 eV, and can pull its centre too, which comes out at −6.02 eV, so neither is given as a value."]}, "run_times": {"this_property": ["Our DFT code, r²SCAN+rVV10 single point with density of states (16 atoms, 36 k-points, 378-point k-mesh for the density of states): 92 s on 16 vCPUs (Intel Xeon)."]}}